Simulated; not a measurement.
{"formula": "Mg3In12Sn", "space_group": "P4/mmm", "property": "electric field gradients and quadrupole couplings", "method": {"name": "r²SCAN", "program": "dft", "known_error": "In our tests on 74 crystals, 83 quadrupole couplings of various elements lay typically 10% from the measured ones, and within 25% four times in five, though small ones can be far off."}, "notes": ["The gradients are for atoms at rest. Vzz is the tensor's principal value of largest size. A coupling is the size of eQVzz/h, for the isotope's tabulated quadrupole moment Q (Stone, IAEA, INDC(NDS)-0833, 2021). A site's number counts its element's sites in the structure's order.", "Spin–orbit coupling is left out, which can move the gradients at and beside In and Sn. In our tests it moved some heavy elements' by next to nothing, and Bi's in Bi₂Se₃ by over half."], "caution": "Some of these results are doubtful; see the notes after them.", "structure": {"cell": {"a": 4.581, "c": 18.993}, "sites": [["Mg", "1a", 0, 0, 0], ["Mg", "2g", 0, 0, 0.2436], ["In", "1c", 0.5, 0.5, 0], ["In", "1d", 0.5, 0.5, 0.5], ["In", "2h", 0.5, 0.5, 0.2442], ["In", "4i", 0, 0.5, 0.1221], ["In", "4i", 0, 0.5, 0.3674], ["Sn", "1b", 0, 0, 0.5]], "relaxed_in": "r²SCAN", "starting_structure": "a calculated one from the Alexandria database"}, "values": {"sites": {"Mg1": {"Vzz_1e21_V_per_m2": 0.0}, "Mg2": {"Vzz_1e21_V_per_m2": 0.06, "asymmetry": 0.0, "isotope": "25Mg", "quadrupole_coupling_size_MHz": 0.27, "highest_NQR_line_MHz": 0.081}, "In1": {"Vzz_1e21_V_per_m2": 4.0, "asymmetry": 0.0, "Vzz_axis": "along c", "isotope": "115In", "quadrupole_coupling_size_MHz": 74.7, "highest_NQR_line_MHz": 12.5}, "In2": {"Vzz_1e21_V_per_m2": 2.51, "asymmetry": 0.0, "Vzz_axis": "along c", "isotope": "115In", "quadrupole_coupling_size_MHz": 46.9, "highest_NQR_line_MHz": 7.81}, "In3": {"Vzz_1e21_V_per_m2": 4.38, "asymmetry": 0.0, "Vzz_axis": "along c", "isotope": "115In", "quadrupole_coupling_size_MHz": 81.7, "highest_NQR_line_MHz": 13.6}, "In4": {"Vzz_1e21_V_per_m2": 2.87, "asymmetry": 0.08, "Vzz_axis": "at right angles to c", "isotope": "115In", "quadrupole_coupling_size_MHz": 53.5, "highest_NQR_line_MHz": 8.92}, "In5": {"Vzz_1e21_V_per_m2": -2.07, "asymmetry": 0.14, "Vzz_axis": "at right angles to c", "isotope": "115In", "quadrupole_coupling_size_MHz": 38.6, "highest_NQR_line_MHz": 6.42}, "Sn": {"Vzz_1e21_V_per_m2": 4.22, "asymmetry": 0.0}}}, "ground_state": {"method": "r²SCAN", "program": "dft", "energy_above_hull_meV_per_atom": 37, "magnetic_order": "none"}, "notes_on_the_results": {"notes": ["At In1, a coarser mesh of k-points changes the gradient by 9%.", "At In2, a coarser mesh of k-points changes the gradient by 12%.", "At In3, a coarser mesh of k-points changes the gradient by 7%.", "At In5, a coarser mesh of k-points changes the gradient by 12%.", "By Löwdin's projections, In1's p orbital along the axis of Vzz holds 0.59 electrons, and the two across it 0.77 each on average; In3's p orbital along the axis of Vzz holds 0.59 electrons, and the two across it 0.77 each on average; In4's p orbital along the axis of Vzz holds 0.61 electrons, and the two across it 0.76 each on average. These counts move charge from anions to cations, so they compare only between sites with like neighbours, and to about 0.03 electron. In our tests an imbalance of under 0.2 electron followed the gradient poorly.", "At Mg1, Vzz is under 0.005 in size, and is counted as zero.", "At Mg2 and Sn, a coarser mesh of k-points may change the gradient by up to a quarter, or by 0.04 × 10²¹ V/m² where it is small."]}, "run_times": {"this_property": ["r²SCAN single point with electric field gradients, 2 runs (16 atoms): 14 s (256 k-points) and 15 s (484 k-points) on 16 vCPUs.", "r²SCAN single point (16 atoms, 576 k-points): 26 s on 16 vCPUs (AMD EPYC).", "Together these used 15 vCPU-minutes."]}}